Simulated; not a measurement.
{"formula": "V2CrCo3Ga2", "space_group": "Pn-3m", "property": "magnetic moments under pressure", "method": {"name": "r²SCAN, from cells of slightly less and more volume with the shape and atoms relaxed, at 0 K", "program": "dft", "known_error": "In our tests of r²SCAN on three strongly magnetic metals, the net moment's fall with pressure was within 12% of the measured one in two of them, but three times too small in YFe₂, and in 29 crystals whose d ln m/d ln V was 1 or more, another meta-GGA found no magnetic order in half, and typically differed by a factor of two in the rest."}, "notes": ["The remaining notes are on the crystal's structure and ground state.", "r²SCAN puts the magnetic metals Cr, Fe and Co too low in energy beside many of their compounds, so one that has been made can seem unstable, most of all where that element is among its competing phases.", "r²SCAN can give a metal moments that are too large, or that the real one lacks, and can choose the wrong order."], "values": {"log_moment_slope_with_log_volume": 1.85, "hydrostatic_bulk_modulus_GPa": 192}, "structure": {"origin_choice": 2, "cell": {"a": 5.756}, "sites": [["V", "4b", 0, 0, 0], ["Cr", "2a", 0.25, 0.25, 0.25], ["Co", "6d", 0.25, 0.75, 0.75], ["Ga", "4c", 0.5, 0.5, 0.5]], "relaxed_in": "r²SCAN", "starting_structure": "a calculated one, made by putting other elements into a structure from the Materials Project or the Crystallography Open Database and relaxing it with the learned potential PET-OMat"}, "ground_state": {"method": "r²SCAN", "program": "dft", "energy_above_hull_meV_per_atom": 25, "magnetic_order": "ferrimagnetic"}, "notes_on_the_results": {"notes": ["With 2% less and more volume (steps of 0.02 in ln V), and the shape and atoms relaxed, in the same magnetic order, the pressure changes by +4.02 and −3.66 GPa, which is a bulk modulus of 192 GPa.", "The integral of the spin density's size, which is 0.77 μB per atom, changes by −3.71% when squeezed and by +3.68% when stretched, so d ln m/d ln V is 1.85. The net moment changes by −0.002 and +0.002 μB per formula unit."]}, "run_times": {"this_property": ["r²SCAN relaxation in a fixed cell, 3 runs (16 atoms, 500 k-points, spin-polarised, 1 step): 18 to 21 s each on 16 vCPUs, summing to 58 s."]}}